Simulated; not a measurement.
{"formula": "VCoGa", "space_group": "P6_3/mmc", "property": "altermagnetism and spin splitting", "method": {"name": "r²SCAN", "program": "dft", "known_error": "Its classing of a given order agreed with a second analysis for all 137 antiferromagnets in our tests, so it is as sure as the calculated order and structure."}, "notes": ["In the calculated order, spins are opposed in all of the Co–Co pairs at 3.43 Å and in none at 4.15 Å. The real crystal's pattern can be another.", "The remaining notes are on the crystal's structure and ground state.", "r²SCAN puts the magnetic metals Cr, Fe and Co too low in energy beside many of their compounds, so one that has been made can seem unstable, most of all where that element is among its competing phases."], "caution": "The crystal's structure or ground state is in some doubt; see the notes after the results.", "structure": {"cell": {"a": 4.148, "c": 4.918}, "sites": [["V", "2a", 0, 0, 0], ["Co", "2c", "1/3", "2/3", 0.25], ["Ga", "2d", "1/3", "2/3", 0.75]], "relaxed_in": "r²SCAN", "starting_structure": "a calculated one from the Alexandria database"}, "values": {"is_altermagnet": false, "largest_spin_moment_within_a_sphere_μB": 0.62}, "ground_state": {"method": "r²SCAN", "program": "dft", "energy_above_hull_meV_per_atom": 113, "magnetic_order": "antiferromagnetic", "kind_of_order_is_decided_in_this_method": false}, "notes_on_the_results": {"notes": ["It isn't an altermagnet, since an inversion takes one spin's atoms to the other's, which makes the two spins' bands the same at every k-point. None of the orders that were searched is one.", "The remaining notes are on the crystal's structure and ground state.", "The magnetic order is undecided, since the lowest states are too close to rank with confidence. DFT often gives a metal weak moments that the real one lacks, so this one's may not be real."]}}